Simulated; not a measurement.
{"formula": "AuBrF6", "space_group": "P2_1", "property": "spin–orbit splittings at the band edges", "method": {"name": "r²SCAN with spin–orbit coupling", "program": "dft", "known_error": "In our tests on 11 semiconductors with no atom heavier than tellurium, r²SCAN's split-off energies were typically 5% under the measured ones (in Carrier and Wei, arXiv:cond-mat/0403409), while its gaps are usually too narrow, and its spin splittings have had only one test against measurement (Sakano et al., arXiv:1205.3005)."}, "notes": ["The bands, and so the gap, were made self-consistent with spin–orbit coupling, with no atom moved.", "Coordinates of k are in the reciprocal axes of the conventional cell.", "The remaining notes are on the crystal's structure and ground state.", "In our tests on compounds of Rh, Ir, Pd, Pt or Au with oxygen or a halogen, the gap in r²SCAN+rVV10 was typically 30 to 50% narrower than HSE06's, which may itself be too wide."], "values": {"r²SCAN_gap_without_the_coupling_eV": 2.43, "r²SCAN_gap_with_the_coupling_eV": 2.38, "valence_top_at": "near k = (0.29, 0.02, −0.48)", "conduction_bottom_at": "zone-boundary point k = (0, 0, 0.5)", "valence_spin_splitting_meV": 80, "conduction_spin_splitting_meV": 0, "conduction_spin_splitting_coefficient_α_eV_Å": "under 0.05"}, "structure": {"cell": {"a": 5.158, "b": 5.658, "c": 8.436, "beta": 99.61}, "sites": [["Au", "2a", 0.2521, 0, 0.4056], ["Br", "2a", 0.0317, 0.9854, 0.8312], ["F", "2a", 0.1743, 0.8181, 0.2033], ["F", "2a", 0.1994, 0.7143, 0.871], ["F", "2a", 0.2069, 0.7257, 0.5302], ["F", "2a", 0.3013, 0.2798, 0.2745], ["F", "2a", 0.3076, 0.1446, 0.9267], ["F", "2a", 0.3293, 0.1866, 0.596]], "relaxed_in": "r²SCAN+rVV10", "starting_structure": "a calculated one from the Materials Project"}, "ground_state": {"method": "r²SCAN+rVV10", "program": "dft", "energy_above_hull_meV_per_atom": 0, "magnetic_order": "none"}, "notes_on_the_results": {"notes": ["Without the coupling, neither edge is a threefold level that lies clear of the other bands, so no split-off energy is given.", "Spins at the valence edge: the band's two branches lie 80 meV apart, with their spins roughly along [1 0 1]. The edge is a valley away from the k-points at which time reversal makes them meet, so it has no linear coefficient. Of such points the band comes nearest to the edge at the zone-boundary point k = (0, 0, 0.5), 67 meV lower, near which its branches part by 2αk, with α of 0.18 eV Å along [0 1 0] and 0.11 across it.", "Spins at the conduction edge: the band's two branches lie within 1 meV of each other. Near the zone-boundary point k = (0, 0, 0.5) they have no splitting that is linear in k, or one with a coefficient under 0.05 eV Å. The fit gives about 0.036, which is too small to be resolved here."]}, "run_times": {"this_property": ["r²SCAN single point (16 atoms, 40 k-points): 15 s on 4 vCPUs (AMD EPYC).", "r²SCAN single point (16 atoms, 168 k-points): 11 s on 16 vCPUs (AMD EPYC).", "r²SCAN single point with band energies (16 atoms, 40 k-points, bands at 91 k-points): 12 s on 16 vCPUs (AMD EPYC).", "r²SCAN single point with band energies, 2 runs (16 atoms, 40 k-points): 22 s (bands at 34 k-points) and 36 s (bands at 37 k-points) on 4 vCPUs (AMD EPYC).", "r²SCAN+SOC single point with band energies (16 atoms, 40 k-points, with a search for the band edges over many further k-points): 44 s on 16 vCPUs (AMD EPYC).", "Together these used 23 vCPU-minutes."]}}